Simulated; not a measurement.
{"formula": "Yb2InGe2", "space_group": "P4/mbm", "property": "Bader charges", "method": {"name": "r²SCAN, with Bader's analysis of the density", "program": "our DFT code", "known_error": "In our tests on over 100 crystals, our DFT code's and VASP's mean charges of an element differed by 0.01 e in the median, and by about 0.3 e at most, in perchlorates, where our DFT code's match a calculation with all the electrons."}, "notes": ["A Bader charge is not an oxidation state: in a salt it's usually smaller, and in an alloy it also counts how the atoms share the space.", "Our own script averages the atoms' charges, and gives any maximum of the density on a bond between two like atoms of a non-metal or metalloid to those atoms.", "Electrons between the atoms, as in an electride, count as an atom's unless the density has a maximum there.", "The values leave out spin–orbit coupling.", "The remaining notes are on the crystal's structure and ground state.", "r²SCAN binds trivalent Yb too weakly, by about 0.6 eV for each Yb atom beyond its usual error, and divalent YbCl₂ by 0.4, in our tests against measurement. It also puts Yb's filled 4f levels too high, which narrows the gap of a compound of divalent Yb or closes it."], "caution": "The crystal's structure or ground state is in some doubt; see the notes after the results.", "values": {"mean_charges_e": {"Yb": 1.35, "In": -0.29, "Ge": -1.21}, "mean_basin_volumes_Å3": {"Yb": 17.0, "In": 27.6, "Ge": 25.8}}, "structure": {"cell": {"a": 7.266, "c": 4.288}, "sites": [["Yb", "4g", 0.1754, 0.6754, 0], ["In", "2b", 0, 0, 0.5], ["Ge", "4h", 0.3781, 0.8781, 0.5]], "relaxed_in": "r²SCAN", "starting_structure": "a measured one from the Crystallography Open Database"}, "ground_state": {"method": "r²SCAN", "program": "our DFT code", "energy_above_hull_meV_per_atom": 0, "magnetic_order": "none"}, "notes_on_the_results": {"notes": ["The remaining notes are on the crystal's structure and ground state.", "Spin–orbit coupling takes the ground state's density of states at the Fermi level from 0.88 to 2.92 per eV per atom. So large a change may come from a sharp peak, and is then unreliable."]}, "run_times": {"this_property": ["Our DFT code, r²SCAN single point with Bader charges (10 atoms, 384 k-points): 93 s on 4 vCPUs (Intel Xeon)."]}}